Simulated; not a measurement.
{"formula": "ZnAl2O4", "space_group": "Fd-3m", "property": "relaxed structure and ground state", "method": {"name": "rVV10", "program": "VASP 6.6.1", "in_general": "The crystal is relaxed with density functional theory in VASP, a plane-wave PAW code, using rVV10, a nonlocal van der Waals functional, with spin. DFT starts from a learned potential's guess (PET-MAD or PET-OMat) where that lies near the starting structure, and from the starting structure too where the guess goes far. A few collinear magnetic orders are tried wherever a moment survives, and the relaxation keeps the starting symmetry unless such an order lowers it. All this is at 0 K, for perfectly ordered crystals, without zero-point energy, spin–orbit coupling or a Hubbard U. VASP gives the energies, forces and stresses, and our own optimiser moves the atoms and the cell, with the stress corrected for the finite cutoff."}, "values": {"volume_Å3_per_atom": 9.83, "density_g_per_cm3": 4.42, "formation_energy_eV_per_atom": -2.797, "band_gap_eV": 3.7, "least_direct_gap_eV": 3.7, "magnetic_order": "none"}, "structure": {"origin_choice": 2, "cell": {"a": 8.196}, "sites": [["Zn", "8a", 0.125, 0.125, 0.125], ["Al", "16d", 0.5, 0.5, 0.5], ["O", "32e", 0.2644, 0.2644, 0.2644]], "relaxed_in": "rVV10", "starting_structure": "a measured one from the Crystallography Open Database", "before_relaxation": {"space_group": "Fd-3m", "origin_choice": 2, "cell": {"a": 8.085}, "sites": [["Zn", "8a", 0.125, 0.125, 0.125], ["Al", "16d", 0.5, 0.5, 0.5], ["O", "32e", 0.2644, 0.2644, 0.2644]]}}, "measured": ["Measured at an unlisted temperature: a = 8.085 Å (Popovic et al., American Mineralogist, 2009; COD 9013642). The relaxed volume is 4.2% larger. In the measured cell, the relaxed fractional coordinates put every atom within 0.01 Å of its measured place."], "notes_on_the_results": {"notes": ["Relaxed ZnAl₂O₄: space group Fd-3m, 14 atoms in the primitive cell, 9.83 Å³ per atom, 4.42 g/cm³", "Neighbours: Zn has 4 O at 1.98 Å [ZnO₄ tetrahedron]. Al has 6 O at 1.94 Å [AlO₆ octahedron, angles 83 to 97°]. O has 3 Al at 1.94 Å and 1 Zn at 1.98 Å. The shortest Al–Al distance is 2.90 Å, Zn–Al 3.40 Å and Zn–Zn 3.55 Å.", "Formation energy: −2.797 eV per atom, from hcp Zn (space group P6_3/mmc), fcc Al (space group Fm-3m) and O₂ molecules.", "Magnetism: no moments survive from a start with parallel spins.", "Band gap (rVV10): 3.70 eV, direct, at Γ."]}, "run_times": {"this_calculation": ["VASP, rVV10 single point, 2 runs (14 atoms): 36 s (4×4×4 k-mesh, spin-polarised, light settings) and 46 s (5×5×5 k-mesh) on 16 vCPUs.", "The learned potential PET-OMat, finite-difference Hessian to precondition DFT's relaxation (14 atoms): 8 s on 4 vCPUs (Intel Xeon).", "VASP, rVV10 relaxation (14 atoms, 4×4×4 k-mesh, 3 steps): 75 s on 16 vCPUs (Intel Xeon).", "VASP, rVV10 single point with band energies (14 atoms, 4×4×4 k-mesh, bands at 52 k-points): 99 s on 16 vCPUs (AMD EPYC).", "Together these used 69 vCPU-minutes."]}}